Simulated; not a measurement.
{"material": "amorphous Ti₄₃Zr₃₀Si₂₇", "family": "amorphous metals", "design": {"base": "Ti", "second": "Si", "second_percent": 27, "third": "Zr", "third_percent": 30, "fourth": null, "fourth_percent": 0}, "nominal_atomic_percent": {"Si": 27.0, "Ti": 43.0, "Zr": 30.0}, "method": "One cell of this glass, which learned potentials quenched from the melt and DFT then relaxed. One cell's values scatter about the glass's. So fast a quench leaves more disorder than a real glass has, and the composition may really crystallise or unmix. VASP then calculated the cells in r²SCAN at one k-point, without spin. A cell counts as relaxed if no force is over 0.15 eV/Å. For the moduli, our DFT code relaxed the atoms of this cell further, to a tolerance of 0.01 eV/Å, in r²SCAN at one k-point, at VASP's volume and with spin treated as in VASP. Atoms moved by up to 0.65 Å, so the moduli are of a slightly different structure from the other values'. Our DFT code then relaxed the atoms again under each of six strains, at ±1%. A cell gives no moduli if an atom then moves by over 0.15 Å. One k-point is coarse for a metal, so a finer mesh could move the moduli either way. The moduli are Voigt's averages, an upper bound. Neighbours are counted within the mean of their solid-angle shells, and their means are over the atoms. The mean bond length averages each kind of bond's median. The formation energy is from the elements' crystals and molecules, whose runs had their own cutoff and k-meshes, with no correction.", "check_against_measurements": {"summary": "Against measurements on amorphous metals, this method's mean error, and its root-mean-square error in a change, were: density 3% high and 9% (31 cases); Young's modulus 9% low and 17% (58 cases, and 2 with no value). Over amorphous materials of all sorts, they were 1% high and 2% for 50 bond lengths, and 1% high and 13% for 53 coordination numbers. No formation energy or thermal conductivity was compared. Magnetisations were compared almost only for alloys rich in Fe, Co and Ni. The spins start parallel, so a dilute alloy can keep a moment here and really be no ferromagnet, as Co₄₅Y₅₅ did, with 0.12 T. Moduli for which DFT relaxed the atoms under strain, as here, weren't compared with measurements. In those that were, a learned potential proposed how the atoms shift, which relaxes them less fully, and so gives stiffer values. So this record's method is probably further below measured moduli, on average, than that comparison shows.", "properties": {"density": {"bar": "missed, with an error in a change of 9%, against a bar of 5.5% and 80% for predicting no change", "least_change_taken_as_resolved": "10%"}, "Young's modulus": {"bar": "unchecked", "least_change_taken_as_resolved": "22%"}}}, "known_limit": "The mean bond length averages each kind of bond's median length, by their numbers. So it isn't a true mean, and can't show a tail of long bonds.", "atoms_in_the_cell": {"Si": 27, "Ti": 43, "Zr": 30}, "density_g_per_cm3": 5.143, "youngs_modulus_gpa": 109.931, "mean_coordination": 11.86, "mean_bond_length_angstrom": 2.938, "formation_energy_ev_per_atom": -0.398, "bulk_modulus_gpa": 115.383, "shear_modulus_gpa": 40.982, "failures": [], "structure_from_the_learned_potential": {"cubic_cell_side_angstrom": 12.16, "positions_angstrom": {"Si": [[7.03, 5.207, 5.829], [6.348, 9.718, 4.834], [2.771, 9.701, 2.167], [3.036, 4.268, 6.121], [0.582, 0.139, 3.581], [8.907, 0.499, 4.292], [10.007, 10.827, 8.342], [6.705, 11.42, 1.373], [4.901, 9.686, 10.099], [7.183, 0.931, 6.341], [3.889, 12.126, 5.257], [10.117, 8.872, 4.876], [0.637, 1.669, 7.804], [9.254, 7.092, 10.12], [10.087, 4.015, 7.936], [11.709, 11.878, 11.072], [0.46, 3.994, 11.947], [10.811, 9.797, 1.229], [1.06, 8.356, 9.018], [0.302, 6.704, 2.584], [7.601, 7.754, 2.059], [5.313, 1.539, 8.193], [1.683, 8.446, 5.59], [5.218, 7.54, 4.281], [2.784, 0.76, 0.322], [6.002, 2.763, 3.049], [6.877, 4.409, 10.144]], "Ti": [[0.822, 11.382, 1.074], [5.847, 3.845, 0.575], [11.838, 6.92, 5.143], [7.896, 2.167, 11.065], [8.104, 5.748, 8.139], [7.883, 7.549, 4.618], [10.655, 0.112, 2.259], [0.11, 3.866, 9.41], [5.238, 2.528, 10.465], [4.248, 5.263, 10.743], [2.78, 7.38, 3.297], [8.97, 8.541, 0.031], [1.623, 11.044, 5.715], [3.928, 0.17, 10.026], [11.197, 6.326, 8.562], [4.279, 10.832, 0.37], [3.541, 6.827, 5.995], [6.164, 0.068, 3.917], [6.324, 11.836, 10.97], [3.118, 0.02, 2.869], [3.78, 9.637, 4.781], [1.259, 1.427, 10.438], [6.462, 9.143, 0.136], [11.762, 9.151, 6.906], [2.946, 9.579, 7.694], [0.057, 3.834, 6.544], [2.965, 3.24, 11.762], [9.601, 4.356, 10.322], [2.932, 0.401, 7.607], [10.046, 7.405, 2.63], [3.684, 7.473, 9.14], [3.567, 3.029, 2.596], [3.87, 8.03, 12.12], [9.698, 1.883, 6.474], [7.775, 0.37, 8.788], [10.807, 2.376, 4.003], [5.372, 9.378, 2.499], [10.924, 4.53, 2.273], [7.632, 3.061, 7.939], [1.483, 6.195, 10.562], [7.791, 2.835, 4.837], [5.22, 1.31, 0.951], [4.888, 4.974, 4.272]], "Zr": [[0.25, 9.539, 3.498], [5.322, 6.399, 1.697], [10.68, 2.161, 0.056], [2.13, 10.262, 10.707], [1.351, 4.697, 4.09], [4.908, 2.349, 5.626], [11.191, 11.891, 5.794], [8.574, 10.186, 2.917], [0.998, 2.24, 1.894], [1.812, 1.876, 5.212], [2.844, 3.174, 8.612], [7.769, 9.653, 9.489], [11.052, 9.21, 10.382], [1.606, 6.132, 7.58], [5.487, 11.072, 7.321], [0.573, 11.191, 8.556], [2.299, 5.449, 1.181], [5.187, 4.903, 7.872], [9.096, 11.54, 11.834], [8.19, 5.669, 0.242], [0.993, 8.349, 0.574], [9.737, 4.974, 5.418], [6.038, 7.897, 6.98], [8.374, 10.61, 6.203], [6.384, 7.117, 10.27], [11.118, 6.29, 12.054], [10.453, 1.442, 9.257], [7.866, 4.954, 3.007], [9.308, 8.022, 7.42], [8.16, 1.655, 1.88]]}}, "structure_relaxed_by_dft": {"cubic_cell_side_angstrom": 12.148, "positions_angstrom": {"Si": [[6.983, 5.177, 5.795], [6.358, 9.681, 4.839], [2.754, 9.626, 2.187], [3.023, 4.294, 6.118], [0.554, 0.134, 3.566], [8.938, 0.478, 4.283], [9.95, 10.847, 8.391], [6.667, 11.338, 1.409], [4.86, 9.683, 10.088], [7.153, 0.944, 6.345], [3.879, 12.123, 5.225], [10.139, 8.92, 4.894], [0.586, 1.746, 7.81], [9.282, 7.097, 10.088], [10.072, 3.989, 7.894], [11.662, 11.952, 11.156], [0.434, 3.972, 11.953], [10.809, 9.763, 1.225], [1.102, 8.352, 9.2], [0.32, 6.711, 2.654], [7.586, 7.745, 2.099], [5.291, 1.612, 8.134], [1.688, 8.391, 5.592], [5.276, 7.477, 4.272], [2.858, 0.797, 0.338], [5.977, 2.731, 2.975], [6.906, 4.408, 10.111]], "Ti": [[0.89, 11.343, 1.088], [5.859, 3.875, 0.55], [11.754, 6.886, 5.221], [7.853, 2.149, 11.015], [8.095, 5.795, 8.065], [7.95, 7.534, 4.671], [10.652, 0.1, 2.157], [0.058, 3.879, 9.416], [5.181, 2.588, 10.44], [4.264, 5.303, 10.734], [2.837, 7.329, 3.292], [8.942, 8.541, 0.031], [1.611, 11.033, 5.67], [3.953, 0.263, 9.946], [11.186, 6.299, 8.457], [4.257, 10.79, 0.455], [3.597, 6.847, 6.023], [6.182, 0.07, 3.91], [6.277, 11.722, 10.975], [3.087, 12.123, 2.857], [3.792, 9.599, 4.818], [1.273, 1.456, 10.412], [6.424, 9.076, 0.147], [11.832, 9.122, 6.973], [2.878, 9.617, 7.721], [0.136, 3.993, 6.582], [2.915, 3.264, 11.716], [9.575, 4.359, 10.302], [2.868, 0.422, 7.594], [10.042, 7.402, 2.656], [3.761, 7.516, 9.073], [3.557, 2.96, 2.407], [3.827, 7.996, 12.147], [9.733, 1.809, 6.471], [7.661, 0.402, 8.842], [10.821, 2.328, 3.988], [5.35, 9.298, 2.517], [10.973, 4.549, 2.284], [7.656, 3.041, 7.88], [1.546, 6.136, 10.602], [7.767, 2.78, 4.776], [5.333, 1.292, 0.852], [4.842, 4.896, 4.156]], "Zr": [[0.27, 9.513, 3.498], [5.313, 6.382, 1.671], [10.562, 2.204, 0.071], [2.129, 10.401, 10.73], [1.399, 4.597, 4.03], [4.876, 2.366, 5.578], [11.146, 11.74, 5.745], [8.582, 10.175, 2.924], [0.993, 2.214, 1.868], [1.758, 1.842, 5.243], [2.841, 3.26, 8.622], [7.728, 9.633, 9.429], [11.031, 9.289, 10.419], [1.656, 6.216, 7.612], [5.482, 11.087, 7.316], [0.536, 11.232, 8.571], [2.279, 5.4, 1.211], [5.202, 4.931, 7.882], [9.01, 11.557, 11.741], [8.208, 5.712, 0.267], [0.982, 8.307, 0.555], [9.708, 4.872, 5.359], [6.061, 7.885, 6.961], [8.338, 10.632, 6.205], [6.422, 7.068, 10.258], [11.093, 6.27, 12.072], [10.39, 1.465, 9.297], [7.868, 4.927, 3.005], [9.39, 8.116, 7.44], [8.143, 1.57, 1.891]]}}, "run_times": ["tight r²SCAN relaxation in our DFT code, 6 runs (100 atoms): 31 to 101 s each on 16 vCPUs (AMD EPYC, Intel Xeon).", "r²SCAN relaxations in our DFT code at a strain of each sign, 15 runs (100 atoms): 44 to 188 s each on 16 vCPUs (AMD EPYC, Intel Xeon)."]}